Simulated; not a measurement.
{"formula": "La2PdCu4Ga3", "space_group": "P-4m2", "property": "plasma frequency and Fermi velocity", "method": {"name": "r²SCAN", "program": "The DFT code and BoltzTraP2 26.3.1", "known_error": "In our tests on 28 metals, its plasma frequencies missed the measured ones by 13% in the median and were mostly too high, most of all in the magnets Fe and FeSn, at 1.7 and 2.6 times the measured."}, "notes": ["BoltzTraP2 interpolated the bands from 720 irreducible k-points. The sums over the Fermi surface are at 300 K, without spin–orbit coupling. The plasma frequency is Drude's, unscreened. All electrons are taken to have one mean free path λ, which isn't calculated. Correlations that make electrons heavier are left out."], "structure": {"cell": {"a": 4.287, "c": 9.968}, "sites": [["La", "2g", 0, 0.5, 0.248], ["Pd", "1a", 0, 0, 0], ["Cu", "1c", 0.5, 0.5, 0.5], ["Cu", "1d", 0, 0, 0.5], ["Cu", "2g", 0, 0.5, 0.8649], ["Ga", "1b", 0.5, 0.5, 0], ["Ga", "2g", 0, 0.5, 0.6198]], "relaxed_in": "r²SCAN", "starting_structure": "a calculated one from the Alexandria database"}, "values": {"plasma_frequency_eV": 4.41, "rms_fermi_velocity_1e5_m_per_s": 4.78, "resistivity_times_mean_free_path_1e-16_ohm_m2": 13.0, "lowest_plasma_frequency_eV": 3.23, "highest_plasma_frequency_eV": 4.9, "resistivity_times_mean_free_path_along_best_axis_1e-16_ohm_m2": 10.5, "resistivity_times_mean_free_path_along_worst_axis_1e-16_ohm_m2": 24.0}, "ground_state": {"method": "r²SCAN", "program": "dft", "energy_above_hull_meV_per_atom": 59, "magnetic_order": "none"}, "notes_on_the_results": {"notes": ["The plasma frequency is 4.90 eV in the ab plane and 3.23 along c, with a root mean square of 4.41. On their own k-mesh, these sums have 0.60 states per eV and atom at the Fermi level.", "The resistivity times λ is 10.5 × 10⁻¹⁶ Ω m² in the ab plane and 24.0 along c, with a harmonic mean of 13.0."]}, "run_times": {"this_property": ["r²SCAN single point with band energies (10 atoms, 256 k-points, bands at 50 k-points): 34 s on 4 vCPUs (Intel Xeon).", "r²SCAN single point with band energies, 6 runs (10 atoms, 256 k-points): from 9 s (bands at 126 k-points) to 63 s (bands at 320 k-points) on 16 vCPUs, summing to 4.5 min.", "BoltzTraP2, band interpolation and Boltzmann transport, 4 runs (10 atoms, 7 bands): from 5 s (50 irreducible k-points) to 7 s (720 irreducible k-points) on 4 vCPUs (AMD EPYC), summing to 23 s.", "Together these used 75 vCPU-minutes."]}}